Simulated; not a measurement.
{"formula": "NaSeF5", "space_group": "Pnma", "property": "electric field gradients and quadrupole couplings", "method": {"name": "r²SCAN", "program": "dft", "known_error": "In our tests on 74 crystals, 83 quadrupole couplings of various elements lay typically 10% from the measured ones, and within 25% four times in five, though small ones can be far off."}, "notes": ["The gradients are for atoms at rest. Vzz is the tensor's principal value of largest size. A coupling is the size of eQVzz/h, for the isotope's tabulated quadrupole moment Q (Stone, IAEA, INDC(NDS)-0833, 2021). A site's number counts its element's sites in the structure's order.", "The remaining notes are on the crystal's structure and ground state.", "The gap of a halide in r²SCAN is typically 25 to 35% too narrow, by our tests."], "values": {"sites": {"Na": {"Vzz_1e21_V_per_m2": 0.77, "asymmetry": 0.53, "Vzz_axis": "towards a neighbouring F", "isotope": "23Na", "quadrupole_coupling_size_MHz": 1.94, "highest_NQR_line_MHz": 1.01}, "Se": {"Vzz_1e21_V_per_m2": -21.7, "asymmetry": 0.01}, "F1": {"Vzz_1e21_V_per_m2": 25.3, "asymmetry": 0.02}, "F2": {"Vzz_1e21_V_per_m2": 17.8, "asymmetry": 0.04}, "F3": {"Vzz_1e21_V_per_m2": 14.9, "asymmetry": 0.09}}}, "structure": {"cell": {"a": 9.824, "b": 5.753, "c": 7.228}, "sites": [["Na", "4c", 0.0036, 0.25, 0.1689], ["Se", "4c", 0.2695, 0.25, 0.8684], ["F", "4c", 0.3114, 0.25, 0.1023], ["F", "8d", 0.1003, 0.5259, 0.3522], ["F", "8d", 0.1405, 0.0257, 0.9488]], "relaxed_in": "r²SCAN", "starting_structure": "a guess, made by putting other elements into another crystal's structure, and relaxing or resizing it with learned potentials"}, "ground_state": {"method": "r²SCAN", "program": "dft", "energy_above_hull_meV_per_atom": 0, "magnetic_order": "none"}, "run_times": {"this_property": ["r²SCAN single point with electric field gradients (28 atoms, 90 k-points): 12 s on 16 vCPUs (Intel Xeon)."]}}